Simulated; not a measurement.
{"formula": "CuGaTe2", "space_group": "I-42d", "property": "the elastic constants, and the bulk, shear and Young's moduli", "method": {"name": "small strains, starting from the crystal as relaxed in OFR2", "program": "VASP 6.6.1", "run_in": "OFR2", "as_run": ["VASP strained the relaxed crystal, in OFR2."], "in_general": "The cell is strained slightly along each independent direction, its atoms are relaxed, and the elastic constants are read from the stresses, in the ground state's own method and magnetic order. The moduli are Hill's means for a dense polycrystal at 0 K. They say how a perfect crystal gives at first, and nothing of when it yields or breaks. Our DFT code, VASP or ABINIT gives the forces and stresses, and our own scripts fit the constants to them. Outside our DFT code they also relax the atoms, and they correct VASP's stress for its cutoff."}, "notes": ["VASP strained the relaxed crystal, in OFR2."], "structure": {"cell": {"a": 5.978, "c": 11.928}, "sites": [["Cu", "4a", 0, 0, 0], ["Ga", "4b", 0, 0, 0.5], ["Te", "8d", 0.2367, 0.25, 0.125]], "relaxed_in": "OFR2", "starting_structure": "a calculated one from the Materials Project"}, "values": {"bulk_modulus_in_GPa": 58, "shear_modulus_in_GPa": 28, "Young's_modulus_in_GPa": 71}, "notes_on_the_results": {"notes": ["Elastic constants in GPa (atoms relaxed under strains of about 1%, x along a and y in the plane of a and b): C₁₁ = 81.3, C₁₂ = 45.9, C₁₃ = 45.7, C₃₃ = 81.0, C₄₄ = 36.8, C₆₆ = 37.3.", "A polycrystal, by Hill's mean: bulk modulus 57.6 GPa, shear modulus 27.5 GPa, Young's modulus 71.2 GPa, Poisson's ratio 0.29."]}, "run_times": {"this_calculation": ["The learned potential PET-OMat, finite-difference Hessian to precondition DFT's relaxation, 4 runs (8 atoms): 11 to 12 s each on 4 vCPUs (AMD EPYC), summing to 45 s.", "VASP, OFR2 relaxation in a fixed cell for the elastic constants, 4 runs (8 atoms, 245 k-points, 3 steps): 4.5 to 6.7 min each on 16 vCPUs, summing to 22 min.", "Together these used 5.8 vCPU-hours."]}}